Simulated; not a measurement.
{"formula": "C13H10BrN5O8", "space_group": "P1", "property": "Bader charges", "method": {"name": "r²SCAN+rVV10, with Bader's analysis of the density", "program": "our DFT code", "known_error": "In our tests on over 100 crystals, our DFT code's and VASP's mean charges of an element differed by 0.01 e in the median, and by about 0.3 e at most, in perchlorates, where our DFT code's match a calculation with all the electrons."}, "notes": ["Sites are numbered by element in the order of the structure's list, and are given only where an element's atoms differ by 0.05 e or more.", "A Bader charge is not an oxidation state: in a salt it's usually smaller, and in an alloy it also counts how the atoms share the space.", "Our own script averages the atoms' charges, and gives any maximum of the density on a bond between two like atoms of a non-metal or metalloid to those atoms.", "The remaining notes are on the crystal's structure and ground state.", "In a crystal of molecules, the gap in r²SCAN+rVV10 was typically 35 to 45% narrower than by G₀W₀ in our tests."], "caution": "The crystal's structure or ground state is in some doubt; see the notes after the results.", "values": {"mean_charges_e": {"C": 0.38, "H": 0.21, "O": -0.68, "N": -0.33, "Br": 0.04}, "charges_of_unlike_sites_e": {"C1": 0.33, "C2": 0.06, "C3": 0.03, "C4": -0.05, "C5": 1.03, "C6": 0.26, "C7": 0.53, "C8": 1.58, "C9": 0.04, "C10": 0.32, "C11": 0.04, "C12": 0.54, "C13": 0.25, "H1": 0.15, "H2": 0.14, "H3": 0.49, "H4": 0.05, "H5": 0.18, "H6": 0.57, "H7": 0.16, "H8": 0.07, "H9": 0.2, "H10": 0.06, "O1": -1.21, "O2": -0.5, "O3": -0.52, "O4": -1.24, "O5": -0.5, "O6": -0.5, "O7": -0.49, "O8": -0.48, "N1": -1.3, "N2": 0.34, "N3": 0.31, "N4": -1.37, "N5": 0.36}, "mean_basin_volumes_Å3": {"C": 9.0, "H": 5.2, "O": 16.2, "N": 9.1, "Br": 33.5}}, "structure": {"cell": {"a": 4.655, "b": 6.941, "c": 12.134, "alpha": 91.05, "beta": 94.6, "gamma": 100.18}, "sites": [["C", "1a", 0, 0, 0], ["C", "1a", -0.0043, 0.4297, 0.1846], ["C", "1a", 0.046, 0.499, 0.7836], ["C", "1a", 0.0702, 0.3586, 0.7031], ["C", "1a", 0.2077, 0.6103, 0.3606], ["C", "1a", 0.1797, 0.4478, 0.2801], ["C", "1a", 0.7163, 0.627, 0.6554], ["C", "1a", 0.8054, 0.7855, 0.8402], ["C", "1a", 0.821, 0.7244, 0.2369], ["C", "1a", 0.8189, 0.5682, 0.1627], ["C", "1a", 0.8642, 0.6347, 0.7594], ["C", "1a", 0.9191, 0.3562, 0.5998], ["C", "1a", 1.0032, 0.7417, 0.3325], ["H", "1a", -0.0141, 0.3067, 0.1279], ["H", "1a", 0.1629, 0.4986, 0.8646], ["H", "1a", 0.2144, 0.807, 0.9148], ["H", "1a", 0.1208, 0.1391, -0.0265], ["H", "1a", 0.5708, 0.7262, 0.6299], ["H", "1a", 0.6271, 0.4931, 0.505], ["H", "1a", 0.6787, 0.8302, 0.2208], ["H", "1a", 0.7721, 0.0131, 1.0059], ["H", "1a", 0.9241, 0.2498, 0.5336], ["H", "1a", 1.0999, 0.9683, 0.0803], ["O", "1a", 0.3938, 0.641, 0.4411], ["O", "1a", 0.3795, 0.1888, 0.2198], ["O", "1a", 0.4487, 0.6602, 0.0515], ["O", "1a", 0.5702, 0.8458, 0.8286], ["O", "1a", 0.466, 0.2802, 0.3923], ["O", "1a", 0.6357, 0.414, -0.004], ["O", "1a", 0.8896, 0.0431, 0.3712], ["O", "1a", 1.0556, 0.886, 0.5074], ["N", "1a", 0.0144, 0.8435, 0.9215], ["N", "1a", 0.3535, 0.2968, 0.2986], ["N", "1a", 0.6237, 0.5458, 0.0641], ["N", "1a", 0.7498, 0.4913, 0.5804], ["N", "1a", 0.9843, 0.9013, 0.4089], ["Br", "1a", 0.2962, 0.165, 0.7368]], "relaxed_in": "r²SCAN+rVV10", "starting_structure": "a measured one from the Crystallography Open Database"}, "ground_state": {"method": "r²SCAN+rVV10", "program": "our DFT code", "energy_above_hull_meV_per_atom": 483, "magnetic_order": "none"}, "notes_on_the_results": {"notes": ["The remaining notes are on the crystal's structure and ground state.", "The crystal's relaxation moved far from the starting structure.", "Its volume ends 7% smaller than in the measured structure from which it began. The calculation leaves out thermal and zero-point expansion."]}, "run_times": {"this_property": ["Our DFT code, r²SCAN+rVV10 single point with Bader charges (37 atoms, 112 k-points): 35 s on 16 vCPUs (AMD EPYC)."]}}